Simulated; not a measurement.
{"formula": "CsUSe2", "space_group": "R-3m", "property": "electric field gradients and quadrupole couplings", "method": {"name": "r²SCAN+rVV10", "program": "dft", "known_error": "In our tests on 74 crystals, none a known magnet or with a U, 83 quadrupole couplings lay typically 10% from the measured ones, but small ones can be far off, and in four salts with nearly degenerate d orbitals Fe's Mössbauer splittings were mostly 1.6 to 3 times too large."}, "notes": ["The gradients are for atoms at rest. Vzz is the tensor's principal value of largest size. A coupling is the size of eQVzz/h, for the isotope's tabulated quadrupole moment Q (Stone, IAEA, INDC(NDS)-0833, 2021).", "Spin–orbit coupling is left out, which can move the gradients at and beside U. In our tests it moved some heavy elements' by next to nothing, and Bi's in Bi₂Se₃ by over half.", "The gradients are those of the magnetic state, whose order, uneven filling of the orbitals or slight distortion can give a site a gradient or an asymmetry that the structure's symmetry forbids. Where it makes a site's atoms differ, the largest is given. An NQR line leaves out the hyperfine field of that order, which would split it.", "The remaining notes are on the crystal's structure and ground state.", "A partly filled 5f shell has several states in r²SCAN, and a calculation can end in one that is up to 0.1 eV per atom above the lowest, with another gap and another ranking of the magnetic orders.", "The ground state's moments on uranium are the spins alone, without the orbital moments that spin–orbit coupling brings. The real moments on uranium, and their order, may be quite different, or they may vanish.", "r²SCAN puts the filled 5f levels of uranium too high and the empty ones too low, which can close a gap, and then makes its magnetic order unreliable.", "r²SCAN+rVV10 can give a metal moments that are too large, or that the real one lacks, and can choose the wrong order."], "caution": "Some of these results are doubtful; see the notes after them.", "structure": {"cell": {"a": 4.297, "c": 25.226}, "sites": [["Cs", "3a", 0, 0, 0], ["U", "3b", 0, 0, 0.5], ["Se", "6c", 0, 0, 0.2309]], "relaxed_in": "r²SCAN+rVV10", "starting_structure": "a calculated one from the Alexandria database"}, "values": {"sites": {"Cs": {"Vzz_1e21_V_per_m2": -13.5, "asymmetry": 0.0, "Vzz_axis": "along c", "isotope": "133Cs", "quadrupole_coupling_size_MHz": 1.12, "highest_NQR_line_MHz": 0.239}, "U": {"Vzz_1e21_V_per_m2": null}, "Se": {"Vzz_1e21_V_per_m2": -0.24, "asymmetry": 0.0}}}, "ground_state": {"method": "r²SCAN+rVV10", "program": "dft", "energy_above_hull_meV_per_atom": 0, "magnetic_order": "ferromagnetic", "kind_of_order_is_decided_in_this_method": false}, "notes_on_the_results": {"notes": ["In 10²¹ V/m², Vzz comes out as +3.17 (asymmetry 0.00) at U. That isn't given as a value, since the f shell may be partly filled, and this calculation can't be relied on for which of its orbitals are filled.", "At Se, a coarser mesh of k-points may change the gradient by up to a quarter, or by 0.04 × 10²¹ V/m² where it is small.", "The remaining notes are on the crystal's structure and ground state.", "The magnetic order is undecided, since the lowest states are too close to rank with confidence.", "The ground state's bands, in r²SCAN+rVV10, touch or overlap only slightly, and that functional can close a real gap.", "Spin–orbit coupling takes the ground state's density of states at the Fermi level from 0.10 to 0.25 per eV per atom."]}, "run_times": {"this_property": ["r²SCAN+rVV10 single point with electric field gradients, 2 runs (4 atoms, spin-polarised): 2.3 min (3,200 k-points) and 4.3 min (8,788 k-points) on 16 vCPUs (Intel Xeon)."]}}